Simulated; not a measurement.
{"formula": "Mn2MoAl", "space_group": "P4/mmm", "property": "magnetocrystalline anisotropy and orbital moments", "method": {"name": "r²SCAN with spin–orbit coupling, in the projected form, by second variation, summed by tetrahedra", "program": "dft", "known_error": "On 20 ferromagnetic metals in our tests, given their measured structures and orders, it had the measured easy direction for 16 and the anisotropy constant within a factor of two for 10, but another order can reverse its sign. r²SCAN has no unique form for spins that can tilt. On 60 random magnets with small cells, in the DFT code but with smearing, older PAW data and coarser k-meshes, the spin–orbit part in its multicollinear form, which we trust less, differed from the projected form's by a median of 21%, and had the other sign for 6. In the projected form, second variation came within 10% of self-consistent runs for 56 of the 58 of those that had both."}, "notes": ["The anisotropy field is 2K/M, the magnetic hardness is √(K/μ₀M²), and the bound on the energy product is for a coercivity as large as that field.", "The anisotropy is for 0 K, and includes the dipolar energy. We haven't tested the orbital moments against measurements.", "The remaining notes are on the crystal's structure and ground state.", "r²SCAN can give a metal moments that are too large, or that the real one lacks, and can choose the wrong order.", "r²SCAN's large moments on Mn made several metals' volumes over 5% too large in our tests."], "values": {"anisotropy_constant_MJ_per_m3": 0.33, "anisotropy_energy_meV_per_magnetic_atom": 0.059, "easy_axis": "c", "direction_is_clear_of_the_k_point_error": true, "anisotropy_field_T": 0.77, "magnetic_hardness_parameter": 0.6, "bound_on_the_energy_product_kJ_per_m3": 228, "spin_magnetisation_T": 1.07, "orbital_moments_μB": {"spins along c": {"Mn": 0.013, "Mo": 0.013, "Al": -0.003}, "spins along a": {"Mn": 0.012, "Mo": 0.011, "Al": -0.001}}}, "structure": {"cell": {"a": 3.136, "c": 5.928}, "sites": [["Mn", "2g", 0, 0, 0.2437], ["Mo", "1c", 0.5, 0.5, 0], ["Al", "1d", 0.5, 0.5, 0.5]], "relaxed_in": "r²SCAN", "starting_structure": "a calculated one from the Open Quantum Materials Database"}, "ground_state": {"method": "r²SCAN", "program": "dft", "energy_above_hull_meV_per_atom": 125, "magnetic_order": "ferrimagnetic"}, "notes_on_the_results": {"notes": ["Spin–orbit coupling is added to the collinear state by second variation. In r²SCAN the spin moments within atomic spheres are Mn 3.35, Mo −0.99, Al −0.12 μB. The magnetic atoms are taken to be those of Mn.", "The easy axis is c. Spins at right angles to it, along a, cost 0.059 meV per magnetic atom more, so K = 0.327 MJ/m³, to within about 0.022 from the k-points and how they are summed.", "In meV per magnetic atom, the energy along a less that along c is made of +0.054 from spin–orbit coupling in second variation with smearing, −0.007 from removing the smearing and +0.013 from the dipolar fields between the atoms (without a sample's shape). Half the change in each element's spin–orbit energy is Mn +0.105, Mo −0.057, Al +0.001. That splits what two elements cause together equally between them, and would add up to the first part if second order were exact.", "Orbital moments are means over a site's atoms, projected on orthogonalised (Löwdin) atomic orbitals, in second variation, and positive where parallel to the atom's spin.", "The dipolar part is summed over the spin density of the run without spin–orbit coupling. It leaves out each atom's field on itself, taking an atom to be all the points that lie nearest to it. With touching spheres as the atoms, it would be +0.012 meV per magnetic atom, in place of +0.013.", "In its projected form, r²SCAN sees the spin density only along the direction that is being tested, so a tilt of the spins away from that direction has no exchange field.", "The finest k-mesh has 6,912 points. The directions' energies are summed on it by tetrahedra, which have no smearing but converge more slowly with the k-mesh. The density, the spin and orbital moments and the elements' shares have a Gaussian smearing of 0.1 eV. The PAW data and the cutoff, of 528 eV, are the defaults of the DFT code.", "The remaining notes are on the crystal's structure and ground state.", "Another structure of this formula, one built by analogy with a form of Mn₂WAl, in space group Fm-3m, lies 52 meV per atom below the crystal."]}, "run_times": {"this_property": ["r²SCAN single point (4 atoms, 864 k-points, spin-polarised): 8 s on 4 vCPUs (Intel Xeon).", "NumPy and SciPy, dipolar sum over the spin density: 1 s on 4 vCPUs (Intel Xeon).", "r²SCAN single point with force-theorem magnetic anisotropy, continued from the converged state (4 atoms, 864 k-points, 6,912-point k-mesh for the non-self-consistent bands, spin-polarised): 72 s on 4 vCPUs (Intel Xeon).", "Together these used 5.4 vCPU-minutes."]}}